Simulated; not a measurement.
{"formula": "Ag2Mn(BO3)2", "space_group": "R-3", "property": "Bader charges", "method": {"name": "r²SCAN+U (U = 1.7 eV on Mn), with Bader's analysis of the density", "program": "our DFT code", "known_error": "In our tests on over 100 crystals, our DFT code's and VASP's mean charges of an element differed by 0.01 e in the median, and by about 0.3 e at most, in perchlorates, where our DFT code's match a calculation with all the electrons."}, "notes": ["A Bader charge is not an oxidation state: in a salt it's usually smaller, and in an alloy it also counts how the atoms share the space.", "Our own script averages the atoms' charges, and gives any maximum of the density on a bond between two like atoms of a non-metal or metalloid to those atoms.", "The remaining notes are on the crystal's structure and ground state.", "In our tests on oxides, the gap in r²SCAN with a U missed measured ones by 0.5 eV on average, and was about as often too wide as too narrow.", "r²SCAN+U can choose the wrong magnetic order, or give one to a crystal that really has none."], "values": {"mean_charges_e": {"Ag": 0.7, "Mn": 2.08, "B": 2.42, "O": -1.39}, "mean_basin_volumes_Å3": {"Ag": 16.5, "Mn": 6.7, "B": 1.6, "O": 12.2}}, "structure": {"cell": {"a": 4.819, "c": 17.269}, "sites": [["Ag", "6c", 0, 0, 0.1908], ["Mn", "3a", 0, 0, 0], ["B", "6c", 0, 0, 0.3938], ["O", "18f", 0.0221, 0.4165, 0.2689]], "relaxed_in": "r²SCAN+U (U = 1.7 eV on Mn)", "starting_structure": "a calculated one from the Open Quantum Materials Database"}, "ground_state": {"method": "r²SCAN+U", "program": "our DFT code", "energy_above_hull_meV_per_atom": 45, "magnetic_order": "antiferromagnetic"}, "notes_on_the_results": {"notes": ["The remaining notes are on the crystal's structure and ground state.", "The crystal's relaxation began in space group P-1 with 11 atoms in the primitive cell, and ended within 0.03 Å of the higher symmetry of space group R-3."]}, "run_times": {"this_property": ["Our DFT code, r²SCAN+U single point with Bader charges (22 atoms, 200 k-points, spin-polarised): 46 s on 16 vCPUs (AMD EPYC)."]}}